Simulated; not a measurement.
{"material": "amorphous Ta₈₄W₁₆ oxide", "nominal_atomic_percent": {"O": 72.07, "Ta": 23.46, "W": 4.47}, "how_its_cells_were_made": "The learned potential PET-MAD-S 1.6 cooled 6 melts of about 102 atoms (starting temperature 4000 to 4400 K) at 88 to 98 K/ps, with its pressure corrected to DFT's, to 45% of their starting temperature, and then to 300 K in a few ps. VASP, in r²SCAN+rVV10 without spin, then relaxed each glass's atoms and volume at 0 K. Springs kept the hot anions from pairing. So fast a quench leaves more disorder than a real glass has, and the composition may really crystallise or unmix.", "cell": "Number 4 of 6. One cell's values scatter about the glass's.", "atoms_in_the_cell": {"O": 72, "Ta": 24, "W": 4}, "structure": {"method": "A learned potential's quench, last relaxed in r²SCAN+rVV10 by our DFT code.", "cubic_cell_side_angstrom": 11.482, "positions_angstrom": {"O": [[5.06, 9.38, 3.62], [7.77, 0.65, 6.22], [3.96, 0.46, 2.41], [4.48, 7.4, 5.6], [2.04, 1.32, 1.41], [9.65, 6.1, 1.28], [5.06, 2.86, 2.73], [0.77, 5.4, 1.31], [7.01, 7.88, 4.38], [6.71, 1.13, 10.38], [9.63, 9.35, 0.98], [9.53, 6.05, 10.23], [10.93, 10.0, 7.85], [3.21, 9.56, 10.71], [2.16, 5.97, 6.44], [11.1, 0.08, 1.57], [11.14, 7.03, 7.83], [1.67, 10.12, 8.69], [4.93, 10.33, 0.9], [3.2, 7.52, 3.17], [2.19, 7.62, 9.02], [1.13, 9.5, 3.84], [7.37, 10.72, 2.05], [3.83, 9.18, 7.63], [10.79, 3.64, 2.52], [9.19, 9.75, 3.69], [10.98, 4.97, 6.3], [1.51, 8.32, 6.62], [7.93, 7.76, 11.43], [8.87, 0.51, 0.45], [4.34, 6.18, 8.23], [6.24, 3.58, 9.61], [5.77, 1.68, 7.8], [8.59, 9.47, 6.29], [11.15, 8.3, 10.35], [2.61, 2.56, 4.0], [5.13, 5.47, 3.8], [1.57, 0.07, 10.8], [9.54, 7.25, 3.49], [10.8, 0.92, 10.16], [7.6, 5.02, 0.34], [2.8, 5.61, 10.43], [2.98, 3.76, 1.4], [2.14, 9.94, 1.52], [6.0, 0.51, 4.13], [4.15, 1.25, 11.22], [10.68, 1.0, 7.5], [7.63, 3.38, 3.08], [9.33, 2.92, 5.48], [8.57, 4.59, 7.97], [5.37, 2.78, 5.4], [4.95, 7.52, 10.65], [0.76, 3.03, 11.2], [8.88, 2.96, 10.21], [3.82, 3.32, 9.52], [4.42, 11.45, 6.32], [1.9, 10.9, 6.21], [8.67, 11.35, 8.76], [9.32, 1.1, 3.16], [0.59, 6.35, 4.04], [0.01, 7.73, 1.74], [10.59, 11.06, 5.45], [2.47, 7.49, 0.69], [10.83, 8.24, 5.49], [4.21, 0.13, 8.94], [6.66, 5.98, 9.69], [8.84, 6.72, 6.0], [9.54, 4.96, 4.08], [5.86, 7.18, 1.94], [5.02, 5.15, 0.08], [1.98, 1.06, 8.13], [7.21, 4.68, 5.46]], "Ta": [[9.39, 2.91, 3.6], [8.24, 4.78, 9.89], [10.75, 5.69, 2.76], [1.82, 4.5, 0.17], [0.42, 0.26, 8.65], [5.63, 10.82, 2.67], [1.64, 8.39, 2.36], [5.91, 1.08, 5.98], [4.82, 4.95, 9.73], [9.03, 4.79, 6.16], [0.44, 1.15, 0.32], [9.81, 7.63, 0.2], [9.29, 10.85, 2.16], [3.39, 7.3, 7.07], [0.41, 6.56, 5.98], [3.3, 11.23, 0.52], [0.49, 9.83, 5.53], [5.03, 7.42, 3.67], [0.41, 8.46, 8.65], [6.14, 3.95, 4.13], [8.59, 1.09, 10.25], [5.15, 1.87, 9.59], [9.22, 11.15, 6.9], [6.5, 6.5, 0.27]], "W": [[3.21, 7.8, 10.6], [8.74, 8.16, 4.79], [3.38, 2.3, 2.52], [3.19, 10.9, 7.64]]}}, "density": {"method": "The volume that VASP's r²SCAN+rVV10 gave after the learned potential's quench.", "known_error": "It was 4% from the measured density (root mean square) in 45 oxide glasses and dense films.", "g_per_cm3": 6.83}, "thermal_conductivity": {"method": "Calculated by the harmonic theory of Allen and Feldman, in r²SCAN+rVV10 without spin, by our plane-wave PAW DFT code. That relaxed the cell's atoms again at its volume, to 0.003 eV/Å, and found its force constants by perturbation theory, at 500 eV and Γ. They were interpolated to 4×4×4 wavevectors, with the long-ranged forces of the Born charges. A mode's diffusivity sums its couplings to the others by the heat flux, and we gave that sum's delta function a Gaussian's standard deviation of 1.1 meV, which is four spacings of the lower half of the modes. The modes have Bose–Einstein statistics, and the structure is frozen at every temperature. Anharmonicity, the long free paths of sound waves, any electrons' heat and a film's interfaces are left out.", "known_error": "It usually reads low, and it failed its check on films. For about 55 bulk oxide glasses at room temperature, it gave a median 0.8 of the measured value, and 0.65 to 1.1 for eight in ten. About a quarter of those were measured as diffusivities, which we multiplied by our own heat capacities. For 19 oxide and nitride films the median was 0.8 too, but that range was 0.5 to 1.6, and it predicted the changes between one laboratory's films no better than assuming none. In–Zn and In–Ga–Zn oxides read 0.45 to 0.75, and no oxide of Hf or Zr could be checked. Other temperatures are nearly unchecked, and the cold values can be much lower still, as Si₃N₄'s was at 100 K.", "at_300_k_w_per_m_k": 0.601, "along_x_y_and_z_at_300_k_w_per_m_k": [0.604, 0.569, 0.631], "by_temperature_w_per_m_k": {"100 K": 0.326, "150 K": 0.433, "200 K": 0.508, "250 K": 0.561, "300 K": 0.601, "400 K": 0.653, "500 K": 0.684, "600 K": 0.703}}, "dielectric_response": {"method": "Perturbation theory in r²SCAN+rVV10 by our DFT code, on a shifted 2×2×2 mesh, with the ions' part from the harmonic modes at Γ. One soft mode can dominate that part in a cell.", "known_error": "These weren't themselves checked against measurements. In 356 oxide cells both constants were a median 2% above those of a method in VASP, whose static constant erred by about 25% against measured oxides. That one was 1.6 to 1.8 times too high for five of nine films with much La or Zr, and only 0.4 to 0.6 of the four highest measured constants, those of Nb₂O₅, SrTa₂O₆, LaLuO₃ and a bismuth borate.", "electronic_dielectric_constant": 4.06, "static_dielectric_constant": 18.6, "mean_born_charges_e": {"O": -2.43, "Ta": 6.26, "W": 6.16}}, "run_times": ["r²SCAN+rVV10 relaxation, perturbation theory with a field and Allen–Feldman sums in our DFT code (100 atoms): 611 s on 16 vCPUs (AMD EPYC)."]}